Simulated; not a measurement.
{"formula": "CaAc2CoO6", "space_group": "P2_1/c", "property": "band gap", "method": {"name": "HSE06, without phonons or spin–orbit coupling, but for the values that name the coupling", "program": "dft", "known_error": "In our tests on 44 magnetic insulators of 3d metals, HSE06 missed the measured gap, mostly an edge of absorption, by 0.7 eV on average, and was usually too wide."}, "notes": ["Whether the gap is direct is judged in the zone of the magnetic cell, which is twice as large as the crystal's primitive cell and folds its bands.", "Excitations within a partly filled d shell can absorb light far below this gap.", "That is with the moments along c, and is only an estimate, since a magnet's band edges may be other states in the two methods.", "The remaining notes are on the crystal's structure and ground state.", "r²SCAN+U can choose the wrong magnetic order, or give one to a crystal that really has none."], "caution": "The crystal's structure or ground state is in some doubt; see the notes after the results.", "values": {"band_gap_eV": 3.14, "gap_type": "direct", "least_direct_gap_eV": 3.14, "band_gap_with_spin_orbit_eV": 3.1, "sizes_of_the_largest_moments_within_atomic_spheres_μB": {"Co": 1.02}}, "structure": {"cell": {"a": 5.777, "b": 5.703, "c": 9.876, "beta": 125}, "sites": [["Ca", "2a", 0, 0, 0], ["Co", "2d", 0.5, 0, 0.5], ["Ac", "4e", 0.2569, 0.02, 0.7518], ["O", "4e", 0.204, 0.0086, 0.272], ["O", "4e", 0.2887, 0.7093, 0.0365], ["O", "4e", 0.3321, 0.2459, 0.037]], "relaxed_in": "r²SCAN+U (U = 2.3 eV on Co)", "starting_structure": "a calculated one from the Alexandria database"}, "ground_state": {"method": "r²SCAN+U", "program": "dft", "energy_above_hull_meV_per_atom": 18, "band_gap_eV": 2.04, "band_gap_with_spin_orbit_eV": 2.0, "magnetic_order": "antiferromagnetic", "kind_of_order_is_decided_in_this_method": false}, "notes_on_the_results": {"notes": ["The gap with spin–orbit coupling is HSE06's, less the 0.04 eV that the coupling takes from the gap in r²SCAN+U on this structure.", "The remaining notes are on the crystal's structure and ground state.", "The magnetic order is undecided, since the lowest states are too close to rank with confidence."]}, "run_times": {"this_property": ["HSE06 single point with band energies (40 atoms, 9 k-points, bands at 3 k-points, spin-polarised): 2.3 min on 32 vCPUs (Intel Xeon)."]}}